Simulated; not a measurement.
{"formula": "Fe3Sn2", "space_group": "R-3m", "property": "phonon spectrum", "method": {"name": "harmonic phonons by finite displacements in r²SCAN", "program": "The DFT code for the forces and phonopy 4.13 for the interpolation, with our own scripts for the force constants and sums", "known_error": "In our tests on crystals that r²SCAN makes magnetic metals, the highest optical frequency at Γ, without any longitudinal shift, was typically 4% from the measured one and at worst 19% (12 crystals), but it gave a stable ferromagnet (hcp Co) a large imaginary mode in two programs."}, "notes": ["The force constants are from frozen waves at 4 distinct wavevectors, on a superlattice that is at least 10 Å across.", "The electrons are smeared by 0.15 eV, which weakens any anomaly that comes from the Fermi surface.", "The sums over the modes are given whether or not the crystal survives to each temperature, and leave out anharmonicity, thermal expansion, the electrons' part and the spins' part.", "The k-points can move a metal's low modes far: in our tests a denser mesh raised one by half in one metal, and made a large imaginary one real in another.", "An instability that the Fermi surface causes between the calculated wavevectors could be missed, as could a weak one to a uniform strain.", "The Debye temperature is that of a Debye spectrum with the same mean frequency, and can lie far from the usual one, which rests on the sound waves.", "The dispersion's lines are in the reciprocal axes of the conventional cell, and run from Γ up to the wave that doubles the primitive cell. A point with * is interpolated, which is least sure for the lowest branches, and can make a real mode imaginary.", "Wavevectors q are in the reciprocal axes of the conventional cell.", "The values leave out spin–orbit coupling.", "The remaining notes are on the crystal's structure and ground state.", "r²SCAN puts the magnetic metals Cr, Fe and Co too low in energy beside many of their compounds, so one that has been made can seem unstable, most of all where that element is among its competing phases. r²SCAN puts grey tin, the reference for Sn, about 0.1 eV per atom too far below white tin, the metal (against the real difference in Mehl et al., arXiv:2010.07168). So a metal's formation energy can be about 0.1 eV too high for each Sn atom, as our fit to measured intermetallics also finds, with a wide scatter. That changes its energy above the hull only where elemental Sn is a competing phase.", "r²SCAN can give a metal moments that are too large, or that the real one lacks, and can choose the wrong order."], "caution": "The crystal's structure or ground state is in some doubt; see the notes after the results.", "values": {"has_imaginary_modes": false, "highest_frequency_cm-1": 266, "optical_frequencies_at_gamma_cm-1": [71, 71, 84, 92, 92, 114, 126, 126, 140, 140, 141, 162, 162, 196, 196, 196, 196, 196, 202, 203, 207, 223, 226, 261, 261, 262, 262], "frequencies_at_zone_boundary_cm-1": {"q = (0, 0, 3/2)": [40, 40, 60, 60, 77, 92, 95, 95, 111, 136, 136, 138, 138, 140, 159, 159, 161, 165, 165, 200, 201, 210, 223, 225, 225, 229, 262, 262, 266, 266], "q = (0, 1/2, 1)": [61, 62, 78, 83, 85, 99, 108, 112, 121, 126, 134, 139, 156, 156, 161, 168, 172, 177, 184, 191, 192, 195, 204, 206, 220, 221, 225, 227, 248, 250], "q = (1/2, 0, 1/2)": [62, 69, 76, 88, 91, 91, 101, 112, 113, 114, 137, 143, 154, 155, 157, 160, 180, 182, 186, 190, 191, 192, 197, 201, 217, 222, 222, 225, 246, 252]}, "dispersion_cm-1": {"(ζ, 0, 0)": {"ζ = 0": [0, 0, 0, 71, 71, 84, 93, 93, 114, 126, 126, 140, 140, 141, 162, 162, 196, 196, 196, 196, 196, 202, 203, 207, 223, 226, 261, 261, 262, 262], "ζ = 3/4*": [54, 59, 70, 79, 80, 92, 99, 106, 119, 127, 127, 130, 139, 148, 158, 159, 173, 174, 180, 196, 197, 203, 212, 218, 220, 222, 247, 249, 255, 258], "ζ = 3/2": [61, 62, 78, 83, 85, 99, 108, 112, 121, 126, 134, 139, 156, 156, 161, 168, 172, 177, 184, 191, 192, 195, 204, 206, 220, 221, 225, 227, 248, 250]}, "(ζ, ζ, 0)": {"ζ = 0": [0, 0, 0, 71, 71, 84, 93, 93, 114, 126, 126, 140, 140, 141, 162, 162, 196, 196, 196, 196, 196, 202, 203, 207, 223, 226, 261, 261, 262, 262], "ζ = 1/3*": [61, 71, 80, 88, 88, 102, 105, 121, 121, 123, 127, 133, 139, 141, 164, 168, 179, 180, 185, 190, 199, 208, 210, 211, 213, 223, 226, 228, 228, 231], "ζ = 1/2": [61, 62, 78, 83, 85, 99, 108, 112, 121, 126, 134, 139, 156, 156, 161, 168, 172, 177, 184, 191, 192, 195, 204, 206, 220, 221, 225, 227, 248, 250]}, "(0, 0, ζ)": {"ζ = 0": [0, 0, 0, 71, 71, 84, 93, 93, 114, 126, 126, 140, 140, 141, 162, 162, 196, 196, 196, 196, 196, 202, 203, 207, 223, 226, 261, 261, 262, 262], "ζ = 3/4*": [27, 27, 47, 65, 65, 91, 94, 94, 112, 130, 130, 140, 140, 142, 161, 161, 174, 175, 175, 201, 205, 212, 216, 216, 222, 227, 262, 262, 264, 264], "ζ = 3/2": [40, 40, 60, 60, 77, 92, 95, 95, 111, 136, 136, 138, 138, 140, 159, 159, 161, 165, 165, 200, 201, 210, 223, 225, 225, 229, 262, 262, 266, 266]}}, "density_of_states": {"bin_width_cm-1": 20, "percent_of_modes": [0, 1, 3, 7, 10, 9, 12, 8, 8, 14, 10, 9, 8, 1]}, "mean_frequency_cm-1": 158, "mean_frequency_by_element_cm-1": {"Fe": 178, "Sn": 127}, "debye_temperature_of_the_mean_frequency_K": 303, "widest_gap_cm-1": 0, "zero_point_energy_meV_per_atom": 29.4, "vibrational_free_energy_meV_per_atom": {"50 K": 29, "100 K": 25, "200 K": 5, "298 K": -25, "600 K": -163, "1000 K": -405}, "vibrational_entropy_J_per_K_mol_atoms": {"50 K": 3.5, "100 K": 11.7, "200 K": 25.4, "298 K": 34.5, "600 K": 51.5, "1000 K": 64.1}, "isochoric_heat_capacity_J_per_K_mol_atoms": {"50 K": 7.4, "100 K": 16.4, "200 K": 22.2, "298 K": 23.6, "600 K": 24.6, "1000 K": 24.8}, "isochoric_specific_heat_at_298_K_J_per_g_K": 0.292, "mean_on_site_force_constant_N_per_m": {"Fe": 114, "Sn": 134}, "rms_displacement_along_one_axis_at_298_K_Å": {"Fe": 0.088, "Sn": 0.086}, "rms_displacement_along_one_axis_at_0_K_Å": {"Fe": 0.044, "Sn": 0.037}, "rms_displacement_by_axis_at_298_K_Å": {"Fe": {"c": 0.09, "perpendicular to c": 0.087}, "Sn": {"c": 0.091, "perpendicular to c": 0.084}}}, "structure": {"cell": {"a": 5.333, "c": 20.008}, "sites": [["Fe", "18h", 0.1596, 0.8404, 0.4468], ["Sn", "6c", 0, 0, 0.1047], ["Sn", "6c", 0, 0, 0.3303]], "relaxed_in": "r²SCAN", "starting_structure": "a calculated one from the Materials Project"}, "ground_state": {"method": "r²SCAN", "program": "dft", "energy_above_hull_meV_per_atom": 70, "magnetic_order": "ferromagnetic"}, "notes_on_the_results": {"notes": ["The zone's boundary is listed only where a wave doubles the cell. The softest mode there has 63% of its kinetic energy on Sn and 37% on Fe, and moves the atoms mostly perpendicular to c. Sn moves furthest.", "The spectrum has no gap wider than 6 cm⁻¹.", "The forces are those of its calculated ferromagnetic order at 0 K.", "The remaining notes are on the crystal's structure and ground state.", "Learned potentials relaxed some other structures of this formula and put them higher, and DFT didn't calculate them, so one may still be lower."]}, "run_times": {"this_property": ["r²SCAN single point, 31 runs (spin-polarised): from 18 s (10 atoms, 784 k-points) to 8.8 min (20 atoms, 392 k-points) on 16 vCPUs (AMD EPYC), summing to 2.1 h.", "phonopy, phonon spectrum and thermal properties from given force constants (10 atoms): 2 s on 4 vCPUs (AMD EPYC).", "phonopy, phonon density of states from given force constants (10 atoms): 1 s on 4 vCPUs (AMD EPYC).", "phonopy, phonon dispersion from given force constants (10 atoms): 1 s on 4 vCPUs (AMD EPYC).", "Together these used 33 vCPU-hours."]}}